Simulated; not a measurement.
{"series": "β-Hydride elimination from NMe2 in MCp2(NMe2)2, in the gas", "what_changes": "the central atom, M", "about": "These values are gathered from the members' own records, and the series may have further members that aren't given here. A pair of members is compared in the methods that have both. The methods disagree on it if two put it in opposite orders, each by more than any stated margin, and it's otherwise too close to tell if one is within that margin. Signs are counted likewise. A percentage is null where the mean size is within the margin. Agreement between methods doesn't show that they're right.", "quantities": [{"quantity": "the reaction's enthalpy at 298 K, in kJ/mol", "methods_and_checks": ["Single points, in Gaussian bases, on PBE0-D3(BJ) structures, with shared vibrational and spin–orbit terms. CCSD(T) is in a triple-zeta basis, with MP2's correction to quadruple zeta. A member may never have been made. The check that follows covers only the members that are marked as within it. On 16 measured enthalpies of reductive elimination (of H2, CH4, SiH4 or a halogen, mostly from groups 13 and 14), ωB97M-V is off by a mean of 11 kJ/mol (3.7%), and passes the marks that were set beforehand."], "members": [{"member": "TiCp2(NMe2)2", "ωB97M-V": 101.3, "PBE0-D3(BJ)": 117.0, "r²SCAN-D4": 121.9, "ωB97M(2)": 112.5, "CCSD(T)": 109.0}, {"member": "ZrCp2(NMe2)2", "ωB97M-V": 150.1, "PBE0-D3(BJ)": 158.5, "r²SCAN-D4": 156.4, "ωB97M(2)": 152.6, "CCSD(T)": 149.2}, {"member": "HfCp2(NMe2)2", "ωB97M-V": 150.6, "PBE0-D3(BJ)": 157.4, "r²SCAN-D4": 154.4, "ωB97M(2)": 152.9, "CCSD(T)": 152.8}], "agreement": {"margin": 4.0, "all methods": {"on_each_member's_sign": {"agree": 3, "disagree": 0}, "on_each_pair's_order": {"agree": 2, "disagree": 0, "too_close_to_tell": 1}}, "PBE0-D3(BJ) against ωB97M-V": {"on_each_member's_sign": {"agree": 3, "disagree": 0}, "on_each_pair's_order": {"agree": 2, "disagree": 0, "too_close_to_tell": 1}, "mean_difference": 10.3, "mean_absolute_difference_as_percent_of_the_mean_size": 7.7, "mean_absolute_difference_in_changes_between_members_as_percent_of_their_mean_size": 18.1}, "r²SCAN-D4 against ωB97M-V": {"on_each_member's_sign": {"agree": 3, "disagree": 0}, "on_each_pair's_order": {"agree": 2, "disagree": 0, "too_close_to_tell": 1}, "mean_difference": 10.2, "mean_absolute_difference_as_percent_of_the_mean_size": 7.6, "mean_absolute_difference_in_changes_between_members_as_percent_of_their_mean_size": 34.1}, "ωB97M(2) against ωB97M-V": {"on_each_member's_sign": {"agree": 3, "disagree": 0}, "on_each_pair's_order": {"agree": 2, "disagree": 0, "too_close_to_tell": 1}, "mean_difference": 5.33, "mean_absolute_difference_as_percent_of_the_mean_size": 4.0, "mean_absolute_difference_in_changes_between_members_as_percent_of_their_mean_size": 18.1}, "CCSD(T) against ωB97M-V": {"on_each_member's_sign": {"agree": 3, "disagree": 0}, "on_each_pair's_order": {"agree": 2, "disagree": 0, "too_close_to_tell": 1}, "mean_difference": 3.0, "mean_absolute_difference_as_percent_of_the_mean_size": 2.7, "mean_absolute_difference_in_changes_between_members_as_percent_of_their_mean_size": 17.4}}}, {"quantity": "the saddle point's enthalpy over the separate reactants at 298 K, in kJ/mol", "methods_and_checks": ["Single points, in Gaussian bases, on PBE0-D3(BJ) structures, with shared vibrational and spin–orbit terms. CCSD(T) is in a triple-zeta basis, with MP2's correction to quadruple zeta. A member may never have been made. The check that follows covers only the members that are marked as within it. A check on 9 measured activation energies (of β-hydride elimination from alkyls of B, Al and Ga, and of the decay of SiH4, Si2H6 and GeH4) missed its marks, as only 5 gave a saddle in PBE0. With ωB97M-V added for such saddles, 9 of the same cases give one, and ωB97M-V is off by a mean of 10 kJ/mol (6.3%), and most on Si2H6, whose saddle lies under its products. Its changes between like molecules are 83% off, and too few are clear for a verdict."], "members": [{"member": "TiCp2(NMe2)2", "ωB97M-V": 208.3, "PBE0-D3(BJ)": 190.9, "r²SCAN-D4": 184.0, "ωB97M(2)": 200.0, "CCSD(T)": 198.5}, {"member": "ZrCp2(NMe2)2", "ωB97M-V": 198.8, "PBE0-D3(BJ)": 196.6, "r²SCAN-D4": 195.1, "ωB97M(2)": 201.9, "CCSD(T)": 199.0}, {"member": "HfCp2(NMe2)2", "ωB97M-V": 215.5, "PBE0-D3(BJ)": 212.1, "r²SCAN-D4": 210.7, "ωB97M(2)": 216.1, "CCSD(T)": 217.4}], "agreement": {"margin": 4.0, "all methods": {"on_each_member's_sign": {"agree": 3, "disagree": 0}, "on_each_pair's_order": {"agree": 2, "disagree": 1}}, "PBE0-D3(BJ) against ωB97M-V": {"on_each_member's_sign": {"agree": 3, "disagree": 0}, "on_each_pair's_order": {"agree": 2, "disagree": 1}, "mean_difference": -7.67, "mean_absolute_difference_as_percent_of_the_mean_size": 3.7, "mean_absolute_difference_in_changes_between_members_as_percent_of_their_mean_size": 91.0}, "r²SCAN-D4 against ωB97M-V": {"on_each_member's_sign": {"agree": 3, "disagree": 0}, "on_each_pair's_order": {"agree": 2, "disagree": 1}, "mean_difference": -10.9, "mean_absolute_difference_as_percent_of_the_mean_size": 5.3, "mean_absolute_difference_in_changes_between_members_as_percent_of_their_mean_size": 123.4}, "ωB97M(2) against ωB97M-V": {"on_each_member's_sign": {"agree": 3, "disagree": 0}, "on_each_pair's_order": {"agree": 2, "disagree": 0, "too_close_to_tell": 1}, "mean_difference": -1.53, "mean_absolute_difference_as_percent_of_the_mean_size": 1.9, "mean_absolute_difference_in_changes_between_members_as_percent_of_their_mean_size": 68.3}, "CCSD(T) against ωB97M-V": {"on_each_member's_sign": {"agree": 3, "disagree": 0}, "on_each_pair's_order": {"agree": 2, "disagree": 0, "too_close_to_tell": 1}, "mean_difference": -2.57, "mean_absolute_difference_as_percent_of_the_mean_size": 1.9, "mean_absolute_difference_in_changes_between_members_as_percent_of_their_mean_size": 70.1}}}]}